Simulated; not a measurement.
{"formula": "LaSiBO5", "space_group": "P3_1", "property": "point defect", "of": {"defect": "O vacancy", "site": ["O", "3a", -0.0513, 0.9476, 0.4518]}, "method": {"name": "DD-RSH-CAM supercell at one k-point, with the atoms held where r²SCAN left them after a search in PBEsol, and corrected for its size", "program": "VASP 6.6.1, with our DFT code for the band gap and the permittivities, and pydefect 0.10.1 for the correction", "known_error": "Seven anion vacancies' levels were 0.2 eV from measured ones on average."}, "notes": ["In our tests on nine oxides of Zn, Cd or main-group metals, DD-RSH-CAM's gap was always wider than the measured one, by 0.7 eV on average. So this gap may be too wide, and levels may lie nearer one edge or both than is given.", "The remaining notes are on the crystal's structure and ground state.", "The gap in r²SCAN is typically 20 to 30% too narrow, by our tests."], "caution": "Some of these results are doubtful; see the notes after them.", "structure": {"cell": {"a": 6.89, "c": 6.738}, "sites": [["La", "3a", -0.0008, 0.4093, 0], ["Si", "3a", -0.002, 0.4135, 0.5016], ["B", "3a", 0.1011, 0.1133, 0.3123], ["O", "3a", -0.0513, 0.9476, 0.4518], ["O", "3a", 0.1348, 0.6068, 0.6611], ["O", "3a", 0.1532, 0.3465, 0.361], ["O", "3a", 0.3324, 0.1414, 0.3137], ["O", "3a", 0.5458, 0.3987, 0.6716]], "relaxed_in": "r²SCAN", "starting_structure": "a measured one from the Crystallography Open Database"}, "values": {"host_band_gap_eV": 9.17, "stable_charges": [2, 0], "further_charges_may_be_stable": true, "transition_levels": [{"charges": "+2/0", "above_valence_band_eV": 5.45, "below_conduction_band_eV": 3.73}]}, "ground_state": {"method": "r²SCAN", "program": "our DFT code", "energy_above_hull_meV_per_atom": 0, "magnetic_order": "none"}, "notes_on_the_results": {"notes": ["Charges from +2 to 0 were calculated, in a supercell of 72 atoms whose images lie 9.6 Å apart. There, at one mean-value k-point, away from Γ, VASP relaxed nine defect structures with PBEsol, and then, with r²SCAN, the best at each charge that the defect held. A relaxation stops, often at its first step in the second functional, once it is predicted to gain under 4 meV more in the first or 8 meV in the second, and that gain is counted. One that runs out of steps may have up to 50 meV left. The size correction (after Kumagai and Oba) uses a static permittivity of 10.4 to 11.8 by axis. Of three sites it is on the one that is lowest at a charge of +2, by 0.64 and 0.96 eV in PBEsol. Its other charges were started only there, and on another site its levels may differ. Of the five sites that O has, only three were calculated.", "VASP then ran DD-RSH-CAM on three of the defect's structures and on the perfect cell, with the atoms held. Those are the states that were stable in r²SCAN or might become so, and the hybrid hasn't tested any other charge. The valence-band top is the perfect cell's highest level, moved by r²SCAN's step from its k-point to the true top, and the gap of 9.2 eV is DD-RSH-CAM's by our DFT code. DD-RSH-CAM's share of exact exchange falls from 100% at short range to 31% at long range, which is the inverse of the crystal's electronic permittivity, and is half way between at 0.3 Å.", "As the Fermi level rises through the gap, the defect's charge goes from +2 to 0. (+2/0) lies 5.45 eV above the valence-band top and 3.73 eV below the conduction-band bottom. It takes more than one electron at once (negative U), and there the charge +1 lies 0.73 eV higher. No negative state was found to be stable in the gap.", "Counting from the valence-band top, the study from r²SCAN's energies, in HSE06's gap of 7.2 eV, has (+2/0) at 3.90 eV. That puts (+2/0) 3.28 eV below HSE06's conduction-band bottom.", "At a charge of +2, its 2 nearest B (at first 1.44 Å away) move by 0.3 to 0.6 Å outwards. At a charge of 0, its 2 nearest B (at first 1.44 Å away) move by 0.2 to 0.4 Å inwards.", "Much of the conduction-band bottom lies on La, whose 4f levels r²SCAN misplaces, so the defect's levels are less sure than usual. No run was made at a negative charge, since the search stops where PBEsol shows no level of the defect's own for more electrons, so such a state isn't ruled out.", "The remaining notes are on the crystal's structure and ground state.", "The crystal's relaxation moved far from the starting structure."]}, "run_times": {"this_property": ["Our DFT code, r²SCAN DFPT permittivity and Born charges with their ground state (24 atoms, 4×4×4 k-mesh, further k-points of its own for the field's response): 15 s on 16 vCPUs (AMD EPYC).", "Our DFT code, RPA@r²SCAN dielectric matrix at one q-point with its ground state (24 atoms, 3 k-points, 1,155 empty bands, 150 eV screening cutoff): 43 s on 16 vCPUs (AMD EPYC).", "Our DFT code, DD-RSH-CAM single point (24 atoms, 18 k-points): 2.1 min on 16 vCPUs (AMD EPYC 7R43).", "Our DFT code, DD-RSH-CAM's screened stand-in single point with band energies (24 atoms, 18 k-points, bands at 6 k-points): 82 s on 16 vCPUs (Intel Xeon 6975P-C).", "Our DFT code, r²SCAN single point (24 atoms, 4×4×4 k-mesh): 14 s on 4 vCPUs (AMD EPYC).", "Our DFT code, HSE06 single point with band energies (24 atoms, 18 k-points, bands at 6 k-points): 1.7 min on 16 vCPUs (AMD EPYC).", "Our DFT code, r²SCAN single point with band energies (24 atoms, 81 k-points, bands at 4 k-points): 20 s on 4 vCPUs (AMD EPYC).", "Our DFT code, r²SCAN DFPT Γ-point phonons, permittivity and Born charges with their ground state (24 atoms, 4×4×4 k-mesh, further k-points of its own for the field's response): 64 s on 16 vCPUs (AMD EPYC).", "pydefect, finite-size charge corrections, 10 runs: 2 to 3 s each on 4 vCPUs, summing to 24 s.", "Its runs, timed or not, include those on the perfect crystal, and the semilocal search for the defect's structures."]}}